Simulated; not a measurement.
{"formula": "La3NbO7", "space_group": "Pnma", "property": "Bader charges", "method": {"name": "r²SCAN, with Bader's analysis of the density", "program": "our DFT code", "known_error": "In our tests on over 100 crystals, our DFT code's and VASP's mean charges of an element differed by 0.01 e in the median, and by about 0.3 e at most, in perchlorates, where our DFT code's match a calculation with all the electrons."}, "notes": ["Sites are numbered by element in the order of the structure's list, and are given only where an element's atoms differ by 0.05 e or more.", "A Bader charge is not an oxidation state: in a salt it's usually smaller, and in an alloy it also counts how the atoms share the space.", "Our own script averages the atoms' charges, and gives any maximum of the density on a bond between two like atoms of a non-metal or metalloid to those atoms.", "The remaining notes are on the crystal's structure and ground state.", "In a wide-gap oxide of Ti, V, Nb, Ta, Mo or W, the gap in r²SCAN is typically 0 to 15% below the measured edge of absorption, by our tests."], "structure": {"cell": {"a": 7.763, "b": 11.17, "c": 7.683}, "sites": [["La", "4c", 0.0077, 0.25, 0.2192], ["La", "8d", 0.2491, 0.5239, 0.0486], ["Nb", "4c", 0.5062, 0.25, 0.752], ["O", "4c", 0.2461, 0.25, 0.6803], ["O", "8d", 0.0331, 0.129, 0.9472], ["O", "8d", 0.0399, 0.6189, 0.4108], ["O", "8d", 0.2535, 0.1187, 0.2744]], "relaxed_in": "r²SCAN", "starting_structure": "a measured one from the Crystallography Open Database"}, "values": {"mean_charges_e": {"La": 2.15, "Nb": 2.85, "O": -1.33}, "charges_of_unlike_sites_e": {"O1": -1.29, "O2": -1.34, "O3": -1.3, "O4": -1.38}, "mean_basin_volumes_Å3": {"La": 18.6, "Nb": 9.0, "O": 14.6}}, "ground_state": {"method": "r²SCAN", "program": "our DFT code", "energy_above_hull_meV_per_atom": 0, "magnetic_order": "none"}, "run_times": {"this_property": ["Our DFT code, r²SCAN single point with Bader charges (44 atoms, 72 k-points): 24 s on 16 vCPUs (AMD EPYC)."]}}